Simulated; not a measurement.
{"formula": "Cs6PtSb2", "space_group": "R-3m", "property": "relaxed structure and formation energy", "method": {"name": "r²SCAN+rVV10", "program": "our DFT code"}, "notes": ["The values with spin–orbit coupling rest on a further run, with no atom moved. All the others leave it out. In our tests on six compounds, our DFT code and VASP differed by 0.01 eV per atom on average in the coupling's effect on the formation energy.", "The hull is built from a list of measured and predicted phases of these elements, in the same method. Most of those were relaxed by a learned potential and then loosely by DFT, which in a few left the potential's cell as it was.", "In our tests the cohesive energies of 22 transition metals missed by 0.4 eV per atom on average, and a compound carries its elements' errors in proportion.", "A label such as Cs1 counts that element's sites, in the structure's order.", "The formation energy is relative to bcc Cs, fcc Pt and rhombohedral Sb.", "Our list of phases has no other structure of this formula, so none was compared."], "caution": "Some of these results are doubtful; see the notes after them.", "values": {"formation_energy_eV_per_atom": -0.462, "energy_above_hull_meV_per_atom": 69, "cohesive_energy_eV_per_atom": 2.28, "band_gap_eV": 0.0, "states_at_fermi_level_per_eV_per_atom": null, "unenhanced_sommerfeld_coefficient_mJ_per_K2_per_mol_of_atoms": null, "density_g_per_cm3": 5.21, "volume_Å3_per_atom": 43.73, "magnetic_order": "none", "formation_energy_with_spin_orbit_eV_per_atom": -0.45, "band_gap_with_spin_orbit_eV": 0.0, "states_at_fermi_level_with_spin_orbit_per_eV_per_atom": null, "dimensions_of_bonding": 3, "is_polar": false, "nearest_neighbours_Å": {"Pt–Sb": 2.67, "Cs–Sb": 3.69, "Cs–Cs": 3.74}, "neighbours": {"Cs1": "4 Sb (1 at 3.79 and 3 at 4.21 Å) and 7 Cs (1 at 3.82, 3 at 4.08 and 3 at 4.13 Å)", "Cs2": "8 Cs at 3.74 to 4.17 Å, 3 Pt at 3.79 Å and 3 Sb at 4.09 Å", "Cs3": "3 Sb at 3.69 Å and 7 Cs (1 at 3.74, 3 at 4.13 and 3 at 4.17 Å)", "Pt": "2 Sb at 2.67 Å (180° apart) and 6 Cs at 3.79 Å", "Sb": "1 Pt at 2.67 Å and 10 Cs at 3.69 to 4.21 Å"}, "lowest_mixture_of_other_formulas": [{"formula": "Cs3Sb", "space_group": "Pmmn", "share_of_atoms": 0.81, "formation_energy_eV_per_atom": -0.578, "structure_is_from": "our own calculations"}, {"formula": "Cs3Pt7", "space_group": "P6/m", "share_of_atoms": 0.131, "formation_energy_eV_per_atom": -0.216, "structure_is_from": "our own calculations"}, {"formula": "CsPtSb", "space_group": "P2_1/c", "share_of_atoms": 0.059, "formation_energy_eV_per_atom": -0.568, "structure_is_from": "OQMD"}], "energy_above_that_mixture_meV_per_atom": 69}, "structure": {"cell": {"a": 6.379, "c": 33.512}, "sites": [["Cs", "6c", 0, 0, 0.1927], ["Cs", "6c", 0, 0, 0.3067], ["Cs", "6c", 0, 0, 0.4182], ["Pt", "3a", 0, 0, 0], ["Sb", "6c", 0, 0, 0.0798]], "relaxed_in": "r²SCAN+rVV10", "before_relaxation": {"source": "a calculated one from the Alexandria database", "space_group": "R-3m", "cell": {"a": 6.555, "c": 34.433}, "sites": [["Cs", "6c", 0, 0, 0.1906], ["Cs", "6c", 0, 0, 0.306], ["Cs", "6c", 0, 0, 0.4195], ["Pt", "3a", 0, 0, 0], ["Sb", "6c", 0, 0, 0.078]]}}, "notes_on_the_results": {"notes": ["DFT reaches this structure both by itself and after a learned potential has taken the relaxation's first steps. No distortion of lower symmetry was looked for, except any that an order of spins or orbitals brings, so the crystal may be unstable against one.", "No moments survive from a start with parallel spins.", "It has no gap, as the valence and conduction bands overlap, by at least 0.10 eV.", "With spin–orbit coupling it has no gap, as the valence and conduction bands overlap by at least 0.09 eV. Without it there is none, as they overlap by at least 0.10 eV. The two overlaps come from different k-points, so a change in them needn't all be the coupling's.", "Its bands, in r²SCAN+rVV10, touch or overlap only slightly, and that functional can close a real gap.", "No value is given for the states at the Fermi level or the Sommerfeld coefficient, since the states vary too steeply with energy there for an average to describe them."], "on_the_method": {"known_error": "On compounds with a large volume per atom in our tests, it missed measured formation enthalpies by 0.06 eV per atom and volumes by 1.7% on average. Its competing phases and elements may have used any of our builds. Put on one zero, their energies agreed within 0.13 meV per atom in nine of ten, but about one magnetic run in fifty ended in another state."}}, "run_times": {"relaxation_and_ground_state": ["The learned potential PET-MAD, first guess at the structure, which DFT may not use (9 atoms): 11 s on 4 vCPUs (AMD EPYC).", "Our DFT code, r²SCAN+rVV10 single point, 4 runs (9 atoms): from 6 s (108 k-points, light settings) to 8 s (25 k-points, spin-polarised) on 4 vCPUs (AMD EPYC), summing to 29 s.", "Our DFT code, r²SCAN+rVV10 relaxation, 2 runs (9 atoms): 5 s (256 k-points, 2 steps) and 11 s (108 k-points, 7 steps) on 16 vCPUs (AMD EPYC).", "Our DFT code, r²SCAN+rVV10 relaxation (9 atoms, 32 k-points, 4 steps): 11 s on 4 vCPUs (AMD EPYC).", "Our DFT code, r²SCAN+rVV10 single point with band energies, 2 runs (9 atoms, 108 k-points): 7 s (bands at 80 k-points) and 8 s (bands at 213 k-points) on 16 vCPUs (AMD EPYC).", "Our DFT code, r²SCAN+rVV10 single point with band energies (9 atoms, 108 k-points, bands at 8 k-points): 9 s on 4 vCPUs (AMD EPYC).", "Our DFT code, r²SCAN+rVV10 single point with density of states (9 atoms, 49 k-points, 392-point k-mesh for the density of states): 7 s on 16 vCPUs (AMD EPYC).", "Our DFT code, r²SCAN+rVV10+SOC single point with density of states (9 atoms, 49 k-points, 392-point k-mesh for the density of states): 21 s on 16 vCPUs (Intel Xeon).", "Our DFT code, r²SCAN+rVV10+SOC single point with band energies (9 atoms, 49 k-points, bands at 10 k-points): 6 s on 16 vCPUs (AMD EPYC).", "Together these used 21 vCPU-minutes."]}}